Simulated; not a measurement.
{"formula": "BaZn2As2", "space_group": "Pnma", "property": "formation and cohesive energy", "units": {"formation energy": "eV per atom", "cohesive energy": "eV per atom"}, "notes": ["The measured volume is a single paper's, mostly at room temperature, and other papers' can differ from it by 1 or 2%.", "These energies are for 0 K, without zero-point motion, and without spin–orbit coupling unless their method names it.", "The starting structure is a measured one from the Crystallography Open Database, with 20 atoms in the primitive cell.", "A method without structure_from relaxed the crystal itself. Its time sums all of its runs on this crystal, with any search of magnetic orders. A method with structure_from starts from that ground state, whose runs its time leaves out, and so does one with relaxed_again_from, which then relaxes the crystal by its own method. Runs on elements and free atoms, which many crystals share, are mostly left out too. Machines differ, so like runs' times can differ severalfold. K-points are counted before symmetry."], "calculated": {"the local density approximation": [{"method": "LDA", "program": "our DFT code", "notes": ["Its PAW files were made for PBE, and in tests two programs' LDA formation energies typically differed by 0.01 eV per atom, and by 0.02 in oxides."], "values": {"formation energy": -0.712}, "volume_above_measured_percent": -6.6, "vCPU_hours": 0.42, "longest_run": "Our DFT code, LDA single point (20 atoms, 84 k-points, spin-polarised, light settings): 37 s on 4 vCPUs (AMD EPYC)"}], "GGAs": [{"method": "AM05", "program": "VASP 6.6.1", "values": {"formation energy": -0.673}, "volume_above_measured_percent": -2.8}, {"method": "BLYP", "program": "our DFT code", "values": {"formation energy": -0.697}, "volume_above_measured_percent": 10.2, "vCPU_hours": 0.35, "longest_run": "Our DFT code, BLYP single point (20 atoms, 96 k-points): 33 s on 4 vCPUs (AMD EPYC)"}, {"method": "PBE", "program": "VASP 6.6.1", "values": {"formation energy": -0.694}, "volume_above_measured_percent": 2.5}, {"method": "PBE", "program": "our DFT code", "values": {"formation energy": -0.693}, "volume_above_measured_percent": 2.4, "vCPU_hours": 0.36, "longest_run": "Our DFT code, PBE single point (20 atoms, 96 k-points): 35 s on 4 vCPUs (AMD EPYC)"}, {"method": "PBEsol", "program": "our DFT code", "values": {"formation energy": -0.693}, "volume_above_measured_percent": -3.3, "vCPU_hours": 0.32, "longest_run": "Our DFT code, PBEsol single point (20 atoms, 96 k-points): 39 s on 4 vCPUs (AMD EPYC)"}, {"method": "PBEsol", "program": "VASP 6.6.1", "values": {"formation energy": -0.695}, "volume_above_measured_percent": -3.2}, {"method": "revPBE", "program": "our DFT code", "values": {"formation energy": -0.662}, "volume_above_measured_percent": 5.3, "vCPU_hours": 0.25, "longest_run": "Our DFT code, revPBE single point (20 atoms, 96 k-points): 36 s on 4 vCPUs (AMD EPYC)"}, {"method": "RPBE", "program": "our DFT code", "values": {"formation energy": -0.653}, "volume_above_measured_percent": 6.5, "vCPU_hours": 0.42, "longest_run": "Our DFT code, RPBE single point (20 atoms, 96 k-points): 40 s on 4 vCPUs (AMD EPYC)"}], "GGAs with dispersion forces": [{"method": "BEEF-vdW", "program": "VASP 6.6.1", "values": {"formation energy": -0.696}, "volume_above_measured_percent": 4.8}, {"method": "optB86b-vdW", "program": "VASP 6.6.1", "values": {"formation energy": -0.727}, "volume_above_measured_percent": -0.7}, {"method": "optB88-vdW", "program": "VASP 6.6.1", "values": {"formation energy": -0.747}, "volume_above_measured_percent": 1.6}, {"method": "PBE+D3", "program": "our DFT code", "values": {"formation energy": -0.685}, "volume_above_measured_percent": -2.4, "vCPU_hours": 0.37, "longest_run": "Our DFT code, PBE+D3 single point (20 atoms, 96 k-points): 34 s on 4 vCPUs (AMD EPYC)"}, {"method": "rev-vdW-DF2", "program": "VASP 6.6.1", "values": {"formation energy": -0.723}, "volume_above_measured_percent": -0.1}, {"method": "revPBE+D3", "program": "our DFT code", "values": {"formation energy": -0.649}, "volume_above_measured_percent": -3.8, "vCPU_hours": 0.32, "longest_run": "Our DFT code, revPBE+D3 single point (20 atoms, 96 k-points): 37 s on 4 vCPUs (AMD EPYC)"}, {"method": "rVV10", "program": "VASP 6.6.1", "values": {"formation energy": -0.688}, "volume_above_measured_percent": 4.4}, {"method": "vdW-DF-cx", "program": "VASP 6.6.1", "values": {"formation energy": -0.719}, "volume_above_measured_percent": -2.5}, {"method": "vdW-DF2", "program": "VASP 6.6.1", "values": {"formation energy": -0.706}, "volume_above_measured_percent": 14.0}, {"method": "vdW-DF3-opt2", "program": "VASP 6.6.1", "values": {"formation energy": -0.724}, "volume_above_measured_percent": -0.7}], "meta-GGAs": [{"method": "LAK", "program": "VASP 6.6.1", "values": {"formation energy": -0.782}, "volume_above_measured_percent": 5.0}, {"method": "MS2", "program": "VASP 6.6.1", "values": {"formation energy": -0.708}, "volume_above_measured_percent": -2.6}, {"method": "revTPSS", "program": "VASP 6.6.1", "notes": ["In our tests this functional took one or more elements, which it isn't run on, to energies that seem too low by over 0.1 eV per atom. A compound could do the same."], "values": {"formation energy": -0.691}, "volume_above_measured_percent": -2.3}, {"method": "r²SCAN", "program": "our DFT code", "values": {"formation energy": -0.84, "cohesive energy": 2.98}, "volume_above_measured_percent": -0.1, "vCPU_hours": 0.46, "longest_run": "Our DFT code, r²SCAN single point with band energies (20 atoms, 60 k-points, bands at 72 k-points): 77 s on 4 vCPUs (Intel Xeon)", "notes_on_the_results": {"notes": ["Its formation energy is from bcc Ba (space group Im-3m), hcp Zn (space group P6_3/mmc) and black As (space group Cmce, not its usual form)."]}}, {"method": "r²SCAN", "program": "VASP 6.6.1", "values": {"formation energy": -0.842, "cohesive energy": 2.98}, "volume_above_measured_percent": -0.1, "notes_on_the_results": {"notes": ["Its formation energy is from bcc Ba (space group Im-3m), hcp Zn (space group P6_3/mmc) and black As (space group Cmce, not its usual form)."]}}, {"method": "r²SCAN", "program": "ABINIT 10.8.3", "values": {"formation energy": -0.824}, "volume_above_measured_percent": 0.5, "notes_on_the_results": {"notes": ["Its formation energy is from bcc Ba (space group Im-3m), hcp Zn (space group P6_3/mmc) and black As (space group Cmce, not its usual form)."]}}, {"method": "r²SCAN+D3", "program": "our DFT code", "values": {"formation energy": -0.844}, "volume_above_measured_percent": -2.2, "vCPU_hours": 0.3, "longest_run": "Our DFT code, r²SCAN+D3 single point (20 atoms, 96 k-points): 44 s on 4 vCPUs (AMD EPYC)"}, {"method": "r²SCAN+D4", "program": "our DFT code", "values": {"formation energy": -0.836}, "volume_above_measured_percent": -1.3, "vCPU_hours": 0.3, "longest_run": "Our DFT code, r²SCAN+D4 single point (20 atoms, 96 k-points): 45 s on 4 vCPUs (AMD EPYC)"}, {"method": "r²SCAN+rVV10", "program": "our DFT code", "values": {"formation energy": -0.846, "cohesive energy": 3.19}, "volume_above_measured_percent": -1.7, "vCPU_hours": 0.33, "longest_run": "Our DFT code, r²SCAN+rVV10 relaxation (20 atoms, 40 k-points, 5 steps): 1.8 min on 4 vCPUs (AMD EPYC 7R43)"}, {"method": "r²SCAN-L", "program": "VASP 6.6.1", "notes": ["In our tests this functional took one or more elements, which it isn't run on, to energies that seem too low by over 0.1 eV per atom. A compound could do the same."], "values": {"formation energy": -0.785}, "volume_above_measured_percent": 1.1}, {"method": "SCAN", "program": "VASP 6.6.1", "values": {"formation energy": -0.782}, "volume_above_measured_percent": -1.0}], "hybrid functionals": [{"method": "B3LYP", "program": "our DFT code", "values": {"formation energy": -0.814}, "volume_above_measured_percent": 6.7, "vCPU_hours": 1.5, "longest_run": "Our DFT code, B3LYP relaxation (20 atoms, 20 k-points, 5 steps): 2.8 min on 16 vCPUs (AMD EPYC)"}, {"method": "HSE06", "program": "our DFT code", "values": {"formation energy": -0.811}, "volume_above_measured_percent": 1.0, "vCPU_hours": 1.1, "longest_run": "Our DFT code, HSE06 relaxation (20 atoms, 20 k-points, 4 steps): 90 s on 16 vCPUs (Intel Xeon)"}, {"method": "HSE06", "program": "VASP 6.6.1", "values": {"formation energy": -0.809}, "volume_above_measured_percent": 0.5}, {"method": "HSE06+D3", "program": "our DFT code", "values": {"formation energy": -0.849}, "volume_above_measured_percent": -4.9, "vCPU_hours": 1.6, "longest_run": "Our DFT code, HSE06+D3 relaxation (20 atoms, 20 k-points, 5 steps): 3.4 min on 16 vCPUs (AMD EPYC)"}, {"method": "HSEsol", "program": "our DFT code", "values": {"formation energy": -0.829}, "volume_above_measured_percent": -2.7, "vCPU_hours": 3.3, "longest_run": "Our DFT code, HSEsol relaxation (20 atoms, 20 k-points, 4 steps): 8.9 min on 16 vCPUs (AMD EPYC)"}, {"method": "PBE0", "program": "our DFT code", "values": {"formation energy": -0.826}, "volume_above_measured_percent": 0.7, "vCPU_hours": 1.3, "longest_run": "Our DFT code, PBE0 relaxation (20 atoms, 20 k-points, 5 steps): 1.7 min on 16 vCPUs (Intel Xeon)"}, {"method": "r²SCAN0", "program": "our DFT code", "values": {"formation energy": -0.922}, "volume_above_measured_percent": -0.5, "vCPU_hours": 1.2, "longest_run": "Our DFT code, r²SCAN0 relaxation (20 atoms, 20 k-points, 4 steps): 87 s on 16 vCPUs (AMD EPYC)"}, {"method": "r²SCANh", "program": "our DFT code", "values": {"formation energy": -0.873}, "volume_above_measured_percent": -0.2, "vCPU_hours": 2.0, "longest_run": "Our DFT code, r²SCANh relaxation (20 atoms, 20 k-points, 4 steps): 4.8 min on 16 vCPUs (Intel Xeon)"}]}, "without_a_value": [{"methods": ["OFR2 in VASP"], "why": "Our set-up doesn't run it."}]}